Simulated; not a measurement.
{"formula": "Ba4Zn", "space_group": "Pm-3m", "property": "orbital make-up of the electronic states", "method": {"name": "r²SCAN, with Löwdin's projections of the states", "program": "our DFT code", "known_error": "In our tests on 61 crystals, our DFT code and VASP agreed within 0.05 eV on a centre and 1 point on a share nine times in ten, but another choice of orbitals often changes a share by 10 to 60% of itself, and typically moves a centre by 0.1 eV, or by 0.3 for an early metal's d and 0.7 for a metal's p."}, "notes": ["Our DFT code projects the states on free atoms' orbitals, made orthogonal by Löwdin's method, and our own script averages over energy, so counts and shares are approximate.", "The remaining notes are on the crystal's structure and ground state.", "r²SCAN can give a metal moments that are too large, or that the real one lacks, and can choose the wrong order."], "caution": "The crystal's structure or ground state is in some doubt; see the notes after the results.", "values": {"filled_shells": null, "shares_at_the_fermi_level_percent": null}, "structure": {"cell": {"a": 6.675}, "sites": [["Ba", "1a", 0, 0, 0], ["Ba", "3c", 0, 0.5, 0.5], ["Zn", "1b", 0.5, 0.5, 0.5]], "relaxed_in": "r²SCAN", "starting_structure": "a calculated one from the Alexandria database"}, "ground_state": {"method": "r²SCAN", "program": "our DFT code", "energy_above_hull_meV_per_atom": 72, "magnetic_order": "ferromagnetic"}, "notes_on_the_results": {"notes": ["A run for this analysis departs from the ground state's: the energy differs by over 25 meV per atom and a moment differs by 0.50 μB. So one of the two isn't converged, or they are in different states. For that reason its figures, which follow, don't count as the crystal's values. Filled states per atom, of the shells that this analysis covers, with their centre, and in brackets their mean energies around the 10% and the 90% mark: Ba 5p, 6.0 electrons at −14.84 eV (−15.29 to −14.63); Zn 3d, 10.0 electrons at −7.58 eV (−7.61 to −7.56). Energies are from the Fermi level, and states are counted down to −17 eV. A shell may have gaps between its marks, and a little weight in a distant band can pull either one far out.", "A run for this analysis departs from the ground state's: the energy differs by over 25 meV per atom and a moment differs by 0.50 μB. So one of the two isn't converged, or they are in different states. For that reason its figures, which follow, don't count as the crystal's values. States at the Fermi level, per eV and per atom of each element: Ba 5d 1.186 and Zn 3d 0.008. So the states there are 86% Ba 5d and 14% in other orbitals. The d shell of Ba is wide enough to take in part of its neighbours' states, so its share can be too high. All the states, of both spins, per eV and atom: 1.104 at the Fermi level. Below it they average 1.003 over 0.3 eV and 0.890 over 1.5 eV, and above it 2.399 and 1.784. Averaged over about 0.1 eV, the curve that gives those means has 2.366 at its own Fermi level, so the figures at the Fermi level depend much on how the states are smeared and sampled. Within 1.5 eV of the Fermi level, and averaged over about 0.1 eV, that density is highest (3.73) at +0.70 eV, and stays above half of that from +0.48 to +0.88 eV. It is lowest (0.45) at −1.25 eV.", "The remaining notes are on the crystal's structure and ground state.", "Another structure of this formula, one from Alexandria in space group I4/mmm, lies 70 meV per atom below the crystal."]}, "run_times": {"this_property": ["Our DFT code, r²SCAN single point with density of states, 4 runs (5 atoms, 6×6×6 k-mesh, 10×10×10 k-mesh for the density of states, spin-polarised): 2.2 to 6.3 min each on 4 vCPUs (Intel Xeon), summing to 13 min.", "Our DFT code, r²SCAN single point with density of states, 4 runs (5 atoms, 8×8×8 k-mesh, 10×10×10 k-mesh for the density of states, spin-polarised): 36 to 47 s each on 16 vCPUs (Intel Xeon), summing to 2.8 min.", "Together these used 98 vCPU-minutes.", "Of these, the runs added for the analysis of the shells (methods run: r²SCAN) used 42 vCPU-minutes.", "Of these, the runs added for the analysis of the Fermi level (methods run: r²SCAN) used 56 vCPU-minutes.", "A calculation may also rest on runs that weren't added for it."]}}